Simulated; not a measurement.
{"formula": "ScAl7N8", "space_group": "Cm", "property": "a dopant's or impurity's charge states, levels and formation energy", "of": {"defect": "interstitial B"}, "series": ["Guests between the atoms in ScAl7N8 (Cm)", "B between the atoms in different crystals"], "results": {"r²SCAN": {"method": {"name": "r²SCAN supercell at one k-point, searched from several starting structures in PBEsol, corrected for its size, and set against HSE06's band edges, with the energies of the states that are stable or nearly so from a larger supercell of 128 atoms", "program": "VASP 6.6.1 for the supercells and the alignment of the band edges, and our DFT code for the host's permittivities, gap in HSE06 and competing phases, with our own scripts for the search, the relaxations and the size correction", "known_error": "As it's run here, against 10 measured levels of interstitials (all in Si or Ge), this method was 0.08 eV off on average, or 7% of the gap (18% at worst), where guessing mid-gap is 27% off. Any that it didn't find in the gap (2) count as at its edge. That passed our mark. The tests of the method as it's run here weren't blind: the calculation, and our rules for which values count, were refined after results on those cases had been seen, though nothing was fitted to them. Formation energies were checked only for 8 interstitial 3d metals in Si, and were 0.43 eV (16%) from measured ones on average, and mostly too low.", "formation_energies": "They are VASP's, all raised by 0.01 eV, which is our DFT code's difference from it on single points at a charge of +2, each with its own elements. That is because VASP's PAW files here are lighter."}, "values": {"host_band_gap_in_HSE06_eV": 5.35, "stable_charges": [3, 2, 1, -1, -2, -3], "further_charges_may_be_stable": true, "transition_levels": [{"charges": "+3/+2", "above_valence_band_eV": 2.45, "below_conduction_band_eV": 2.9}, {"charges": "+2/+1", "above_valence_band_eV": 3.09, "below_conduction_band_eV": 2.25}, {"charges": "+1/-1", "above_valence_band_eV": 4.41, "below_conduction_band_eV": 0.93}, {"charges": "-1/-2", "above_valence_band_eV": 4.64, "below_conduction_band_eV": 0.7}, {"charges": "-2/-3", "above_valence_band_eV": 5.12, "below_conduction_band_eV": 0.23}], "formation_energy_with_fermi_level_at_valence_band_top_eV": {"+3": -4.74, "+2": -2.29, "+1": 0.8, "0": 5.26, "-1": 9.62, "-2": 14.27, "-3": 19.38}, "formation_energy_with_fermi_level_in_mid_gap_eV": 3.06, "growth_for_these_energies": {"favours_the_defect": "most", "chemical_potentials_from_elements_at_0_K_eV": {"B": -0.37}, "in_equilibrium_with": ["the phases into which the crystal would decompose, in its place", "solid ScB₂ from the Materials Project", "solid BN from the Materials Project", "solid ScN from the Materials Project"]}, "unpaired_electrons": {"+3": 0, "+2": 1, "+1": 0, "-1": 2, "-2": 1, "-3": 0}, "capture_of_a_carrier": {"charge_before": 3, "captures": "electron", "zero_phonon_line_eV": 2.9, "relaxation_energy_eV": 0.85, "mean_phonon_energy_meV": 72, "huang_rhys_factor": 11.7, "classical_barrier_to_nonradiative_capture_eV": 1.25, "emission_peak_if_radiative_eV": 2.05, "emission_width_at_300_K_eV": 0.62}}, "bader_charges": {"method": "Bader's partition of r²SCAN's density in our DFT code, on VASP's structures and spins, in units of e. They are usually much smaller than formal charges.", "by_the_cell's_charge": {"+3": {"guest": 2.24, "nearest_neighbours": [{"element": "N", "count": 3, "mean_charge": -2.4, "in_the_perfect_crystal": -2.34}]}, "+2": {"guest": 1.63, "nearest_neighbours": [{"element": "N", "count": 3, "mean_charge": -2.42, "in_the_perfect_crystal": -2.34}]}, "+1": {"guest": 0.85, "nearest_neighbours": [{"element": "N", "count": 3, "mean_charge": -2.4, "in_the_perfect_crystal": -2.34}]}, "−1": {"guest": -0.76, "nearest_neighbours": [{"element": "N", "count": 1, "mean_charge": -2.27, "in_the_perfect_crystal": -2.49}]}, "−2": {"guest": -1.23, "nearest_neighbours": [{"element": "N", "count": 1, "mean_charge": -2.3, "in_the_perfect_crystal": -2.49}]}, "−3": {"guest": -1.9, "nearest_neighbours": [{"element": "N", "count": 1, "mean_charge": -2.4, "in_the_perfect_crystal": -2.49}]}}}, "second_code": {"method": "Our DFT code repeated the stable states in r²SCAN as single points on VASP's structures and spins, with its own PAW files and its own energies of the elements. It then searched each for a lower electronic state, with the spin free and the atoms held. The structures, the band edges, any change in a larger supercell and any hydrogen-like estimate are taken from the first calculation, so those aren't checked.", "levels_above_valence_band": {"(+3/+2)": {"VASP_eV": 2.45, "dft_eV": 2.49, "difference_as_percent_of_the_gap": 0.8}, "(+2/+1)": {"VASP_eV": 3.09, "dft_eV": 3.1, "difference_as_percent_of_the_gap": 0.2}, "(+1/−1)": {"VASP_eV": 4.41, "dft_eV": 4.4, "difference_as_percent_of_the_gap": -0.2}, "(−1/−2)": {"VASP_eV": 4.64, "dft_eV": 4.62, "difference_as_percent_of_the_gap": -0.4}, "(−2/−3)": {"VASP_eV": 5.12, "dft_eV": 5.08, "difference_as_percent_of_the_gap": -0.6}}, "formation_energy_from_the_elements_in_mid_gap": {"VASP_eV": 2.68, "dft_eV": 2.69, "difference_as_percent": 0.4}, "search_by_charge": {"+3": "It found no state more than 0.05 eV lower.", "+2": "It found no state more than 0.05 eV lower.", "+1": "It found no state more than 0.05 eV lower.", "−1": "It found no state more than 0.05 eV lower.", "−2": "It found no state more than 0.05 eV lower.", "−3": "It found no state more than 0.05 eV lower."}}, "g0w0": {"method": "Our DFT code ran G₀W₀ from r²SCAN, without spin–orbit coupling, on the host's own cell, with a k-mesh of 3×3×3, and on the defect's closed shells, with the supercell's 64 sites and one k-point. A closed shell's quasiparticle gives the level with the atoms held, and our own code corrects that for the cell's size, taking its charge as a point. VASP's energy of the relaxation that follows is added where an electron leaves, and subtracted where one arrives. A level that takes several electrons at once is the mean of its steps. These levels weren't converged in the cell's size or checked against measurements, and a d or f level can depend strongly on the functional from which G₀W₀ starts.", "host's_gap_eV": 5.98, "levels": {"(+3/+2)": {"r²SCAN's_level_as_percent_of_HSE06's_gap": 46, "G₀W₀'s_level_above_its_valence_band_eV": 2.82, "as_percent_of_its_gap": 47, "steps": [{"from_charge": 3, "to_charge": 2, "G₀W₀'s_level_with_the_atoms_held_eV": 3.66, "r²SCAN's_relaxation_energy_eV": 0.85}]}, "(+2/+1)": {"r²SCAN's_level_as_percent_of_HSE06's_gap": 58, "G₀W₀'s_level_above_its_valence_band_eV": 3.28, "as_percent_of_its_gap": 55, "steps": [{"from_charge": 1, "to_charge": 2, "G₀W₀'s_level_with_the_atoms_held_eV": 2.23, "r²SCAN's_relaxation_energy_eV": 1.02, "change_in_a_larger_supercell_eV": 0.02}]}, "(−2/−3)": {"r²SCAN's_level_as_percent_of_HSE06's_gap": 96, "G₀W₀'s_level_above_its_valence_band_eV": 5.36, "as_percent_of_its_gap": 90, "steps": [{"from_charge": -3, "to_charge": -2, "G₀W₀'s_level_with_the_atoms_held_eV": 4.41, "r²SCAN's_relaxation_energy_eV": 1.07, "change_in_a_larger_supercell_eV": -0.11}]}}}}, "HSE06": {"method": {"name": "HSE06 supercell at one k-point, with the atoms relaxed from where r²SCAN left them after a search in PBEsol, and corrected for its size, with r²SCAN's changes of energy in a larger supercell of 128 atoms", "program": "Our DFT code, after the semilocal runs in VASP 6.6.1, with our own scripts for the search, the relaxations and the size correction", "known_error": "As it's run here, against 9 measured levels of interstitials (all in Si or Ge), this method was 0.13 eV off on average, or 12% of the gap (28% at worst), where guessing mid-gap is 26% off. Any that it didn't find in the gap (2) count as at its edge. That missed our pass mark, since it lacked over a fifth of the levels. It gave no value for 1 more. The tests of the method as it's run here weren't blind: the calculation, and our rules for which values count, were refined after results on those cases had been seen, though nothing was fitted to them."}, "values": {"host_band_gap_eV": 5.35, "stable_charges": [3, 2, 1, -1, -2, -3], "transition_levels": [{"charges": "+3/+2", "above_valence_band_eV": 2.48, "below_conduction_band_eV": 2.86}, {"charges": "+2/+1", "above_valence_band_eV": 2.97, "below_conduction_band_eV": 2.38}, {"charges": "+1/-1", "above_valence_band_eV": 4.43, "below_conduction_band_eV": 0.91}, {"charges": "-1/-2", "above_valence_band_eV": 4.51, "below_conduction_band_eV": 0.84}, {"charges": "-2/-3", "above_valence_band_eV": 4.98, "below_conduction_band_eV": 0.36}], "capture_of_a_carrier": {"charge_before": 3, "captures": "electron", "zero_phonon_line_eV": 2.86, "relaxation_energy_eV": 0.82, "mean_phonon_energy_meV": 72, "huang_rhys_factor": 11.4, "classical_barrier_to_nonradiative_capture_eV": 1.27, "emission_peak_if_radiative_eV": 2.04, "emission_width_at_300_K_eV": 0.61}}}, "DD-RSH-CAM": {"method": {"name": "DD-RSH-CAM supercell at one k-point, with the atoms relaxed from where r²SCAN left them after a search in PBEsol, and corrected for its size, with r²SCAN's changes of energy in a larger supercell of 128 atoms", "program": "Our DFT code, after the semilocal runs in VASP 6.6.1, with our own scripts for the search, the relaxations and the size correction", "known_error": "As it's run here, against 9 measured levels of interstitials (all in Si or Ge), this method was 0.23 eV off on average, or 20% of the gap (54% at worst), and mostly too high, where guessing mid-gap is 26% off. Any that it didn't find in the gap (2) count as at its edge. That missed our pass mark, since it lacked over a fifth of the levels. It gave no value for 1 more. The tests of the method as it's run here weren't blind: the calculation, and our rules for which values count, were refined after results on those cases had been seen, though nothing was fitted to them."}, "values": {"host_band_gap_eV": 6.0, "stable_charges": [3, 2, 1, 0, -1, -2, -3], "transition_levels": [{"charges": "+3/+2", "above_valence_band_eV": 3.05, "below_conduction_band_eV": 2.95}, {"charges": "+2/+1", "above_valence_band_eV": 3.56, "below_conduction_band_eV": 2.45}, {"charges": "+1/0", "above_valence_band_eV": 4.92, "below_conduction_band_eV": 1.09}, {"charges": "0/-1", "above_valence_band_eV": 4.92, "below_conduction_band_eV": 1.09}, {"charges": "-1/-2", "above_valence_band_eV": 5.12, "below_conduction_band_eV": 0.89}, {"charges": "-2/-3", "above_valence_band_eV": 5.54, "below_conduction_band_eV": 0.47}], "capture_of_a_carrier": {"charge_before": 2, "captures": "hole", "zero_phonon_line_eV": 3.05, "relaxation_energy_eV": 1.19, "mean_phonon_energy_meV": 93, "huang_rhys_factor": 12.8, "classical_barrier_to_nonradiative_capture_eV": 0.72, "emission_peak_if_radiative_eV": 1.86, "emission_width_at_300_K_eV": 0.81}}}}, "agreement": "The functionals r²SCAN, HSE06 and DD-RSH-CAM agree that this defect can turn positive (a donor level) or negative (an acceptor level), but not on its charges: in r²SCAN and HSE06 it is stable at a charge of +3, +2, +1, −1, −2 and −3; in DD-RSH-CAM at +3, +2, +1, 0, −1, −2 and −3. A level counts here however deep it is, and needn't dope the crystal. Further charges may be stable in r²SCAN. Of the levels that can be compared, (+3/+2) differs most: r²SCAN, HSE06 and DD-RSH-CAM put it 46%, 46% and 51% of the way up their gaps, and differ by 5% of the gap. These results aren't independent: the hybrids start from r²SCAN's structures and spins, or from each other's, and try no other charge, and r²SCAN takes HSE06's band edges.", "formation_energy_from_the_elements_in_mid_gap": {"about": "The guest comes from its element at 0 K, and any atom that it replaces returns to its own, so no compound limits their chemical potentials. The Fermi level is in the middle of HSE06's gap, and each method has its own lowest charge there. The elements have r²SCAN's structures and magnetic orders in each method, but for weak moments and moves worth under 0.05 eV, and any change that r²SCAN found in a larger supercell is added in each. Unless it's noted otherwise, the r²SCAN and rev-vdW-DF2 values are VASP's, shifted by our DFT code's difference from it on single points in r²SCAN. The HSE06 value comes from the same code and supercells as its levels, with no dispersion forces. The rev-vdW-DF2 value comes from single points in VASP on r²SCAN's structures and spins, at each charge within 0.5 eV of the lowest in r²SCAN. HSE06's and rev-vdW-DF2's formation energies haven't been checked against measurements.", "r²SCAN": {"program": "VASP, shifted towards our DFT code", "charge": 2, "energy_eV": 2.69}, "HSE06": {"program": "our DFT code", "charge": 2, "energy_eV": 2.73, "by_charge_with_fermi_level_at_valence_band_top_eV": {"+3": -5.1, "+2": -2.62, "+1": 0.35, "−1": 9.22, "−2": 13.73, "−3": 18.71}}, "rev-vdW-DF2": {"program": "VASP, shifted towards our DFT code", "charge": 2, "energy_eV": 2.87}, "agreement": {"on_the_sign": "they agree", "spread_eV": 0.18, "spread_as_percent_of_the_mean_size": 7}}, "explaining_quantities": {"about": "These are for the first supercell, and the charges that came out stable, except those whose energy is only an estimate. Each functional relaxes from the last one's structure, and stops once it's predicted to gain under 8 meV more (16 in r²SCAN, after its first step), so distances may be a few hundredths of an Å off its own minimum, or still the last one's. One k-point can split bonds that should be equal, by as much as 6% for a soft centre in a narrow gap, and so a splitting of that size doesn't show a real distortion. A guest's move off its site may be false too. Orbitals are Kohn–Sham ones at the supercell's one k-point, which misses the band edges, and count from that functional's own valence-band top with no correction for the cell's charge, so they aren't transition levels. The nearest atoms needn't all be bonded.", "host_band_edges_on_r²SCAN's_structure_with_the_mean_potentials_aligned": {"r²SCAN": {"valence_band_top_eV": 0.0, "conduction_band_bottom_eV": 4.67}, "HSE06": {"valence_band_top_eV": -0.62, "conduction_band_bottom_eV": 4.72}}, "host_static_permittivity_in_r²SCAN_principal_values": [8.4, 8.5, 10.1], "r²SCAN": {"moments_and_shares": "within VASP's atomic spheres", "by_charge": {"+3": {"nearest_atoms_Å": {"N": [1.46, 1.46, 1.46], "Al": [2.21]}, "largest_move_of_a_host_atom_Å": 0.26, "the_cell's_moment_μB": 0, "highest_filled_orbital": {"eV": -0.18, "percent_on_the_guest": 0}, "lowest_empty_orbital": {"eV": 3.49, "percent_on_the_guest": 30}}, "+2": {"nearest_atoms_Å": {"N": [1.53, 1.53, 1.53], "Al": [2.26]}, "largest_move_of_a_host_atom_Å": 0.23, "the_cell's_moment_μB": 1, "moment_on_the_guest_μB": 0.28, "highest_filled_orbital": {"eV": 2.25, "percent_on_the_guest": 38}, "lowest_empty_orbital": {"eV": 3.8, "percent_on_the_guest": 28}}, "+1": {"nearest_atoms_Å": {"N": [1.58, 1.59, 1.59], "Al": [2.23]}, "largest_move_of_a_host_atom_Å": 0.21, "the_cell's_moment_μB": 0, "highest_filled_orbital": {"eV": 2.39, "percent_on_the_guest": 37}, "lowest_empty_orbital": {"eV": 4.8, "percent_on_the_guest": 1}}, "-1": {"nearest_atoms_Å": {"N": [1.4], "Al": [2.03, 2.08, 2.16]}, "largest_move_of_a_host_atom_Å": 1.17, "the_cell's_moment_μB": 2, "moment_on_the_guest_μB": 0.33, "highest_filled_orbital": {"eV": 2.61, "percent_on_the_guest": 27}, "lowest_empty_orbital": {"eV": 3.62, "percent_on_the_guest": 22}}, "-2": {"nearest_atoms_Å": {"N": [1.45], "Al": [2.04, 2.04, 2.08]}, "largest_move_of_a_host_atom_Å": 1.26, "the_cell's_moment_μB": 1, "moment_on_the_guest_μB": 0.17, "highest_filled_orbital": {"eV": 2.87, "percent_on_the_guest": 22}, "lowest_empty_orbital": {"eV": 3.87, "percent_on_the_guest": 21}}, "-3": {"nearest_atoms_Å": {"N": [1.57], "Al": [2.04, 2.07, 2.12]}, "largest_move_of_a_host_atom_Å": 1.62, "the_cell's_moment_μB": 0, "highest_filled_orbital": {"eV": 2.87, "percent_on_the_guest": 27}, "lowest_empty_orbital": {"eV": 5.05, "percent_on_the_guest": 0}}}}, "HSE06": {"moments_and_shares": "Hirshfeld's and Voronoi's, in our DFT code", "by_charge": {"+3": {"nearest_atoms_Å": {"N": [1.46, 1.46, 1.46], "Al": [2.22]}, "largest_move_of_a_host_atom_Å": 0.27, "the_cell's_moment_μB": 0, "highest_filled_orbital": {"eV": -0.23, "percent_on_the_guest": 0}, "lowest_empty_orbital": {"eV": 4.27, "percent_on_the_guest": 26}}, "+2": {"nearest_atoms_Å": {"N": [1.53, 1.53, 1.53], "Al": [2.27]}, "largest_move_of_a_host_atom_Å": 0.23, "the_cell's_moment_μB": 1, "moment_on_the_guest_μB": 0.31, "highest_filled_orbital": {"eV": 2.51, "percent_on_the_guest": 34}, "lowest_empty_orbital": {"eV": 4.5, "percent_on_the_guest": 27}}, "+1": {"nearest_atoms_Å": {"N": [1.59, 1.6, 1.6], "Al": [2.23]}, "largest_move_of_a_host_atom_Å": 0.22, "the_cell's_moment_μB": 0, "highest_filled_orbital": {"eV": 2.57, "percent_on_the_guest": 33}, "lowest_empty_orbital": {"eV": 5.63, "percent_on_the_guest": 2}}, "-1": {"nearest_atoms_Å": {"N": [1.4], "Al": [2.04, 2.09, 2.16]}, "largest_move_of_a_host_atom_Å": 1.17, "the_cell's_moment_μB": 2, "moment_on_the_guest_μB": 0.51, "highest_filled_orbital": {"eV": 2.8, "percent_on_the_guest": 34}, "lowest_empty_orbital": {"eV": 4.43, "percent_on_the_guest": 24}}, "-2": {"nearest_atoms_Å": {"N": [1.45], "Al": [2.04, 2.05, 2.08]}, "largest_move_of_a_host_atom_Å": 1.27, "the_cell's_moment_μB": 1, "moment_on_the_guest_μB": 0.26, "highest_filled_orbital": {"eV": 2.99, "percent_on_the_guest": 25}, "lowest_empty_orbital": {"eV": 4.61, "percent_on_the_guest": 27}}, "-3": {"nearest_atoms_Å": {"N": [1.58], "Al": [2.04, 2.08, 2.12]}, "largest_move_of_a_host_atom_Å": 1.63, "the_cell's_moment_μB": 0, "highest_filled_orbital": {"eV": 3.03, "percent_on_the_guest": 30}, "lowest_empty_orbital": {"eV": 5.88, "percent_on_the_guest": 4}}}}, "DD-RSH-CAM": {"moments_and_shares": "Hirshfeld's and Voronoi's, in our DFT code", "by_charge": {"+3": {"nearest_atoms_Å": {"N": [1.46, 1.46, 1.46], "Al": [2.22]}, "largest_move_of_a_host_atom_Å": 0.28, "the_cell's_moment_μB": 0, "highest_filled_orbital": {"eV": -0.25, "percent_on_the_guest": 0}, "lowest_empty_orbital": {"eV": 5.21, "percent_on_the_guest": 26}}, "+2": {"nearest_atoms_Å": {"N": [1.53, 1.53, 1.53], "Al": [2.27]}, "largest_move_of_a_host_atom_Å": 0.23, "the_cell's_moment_μB": 1, "moment_on_the_guest_μB": 0.31, "highest_filled_orbital": {"eV": 2.66, "percent_on_the_guest": 35}, "lowest_empty_orbital": {"eV": 5.45, "percent_on_the_guest": 27}}, "+1": {"nearest_atoms_Å": {"N": [1.59, 1.59, 1.59], "Al": [2.22]}, "largest_move_of_a_host_atom_Å": 0.22, "the_cell's_moment_μB": 0, "highest_filled_orbital": {"eV": 2.73, "percent_on_the_guest": 33}, "lowest_empty_orbital": {"eV": 6.57, "percent_on_the_guest": 2}}, "0": {"nearest_atoms_Å": {"N": [1.35], "Al": [2.02, 2.3, 2.46]}, "largest_move_of_a_host_atom_Å": 0.72, "the_cell's_moment_μB": 1, "moment_on_the_guest_μB": 0.32, "highest_filled_orbital": {"eV": 3.36, "percent_on_the_guest": 40}, "lowest_empty_orbital": {"eV": 5.76, "percent_on_the_guest": 37}}, "-1": {"nearest_atoms_Å": {"N": [1.4], "Al": [2.05, 2.1, 2.16]}, "largest_move_of_a_host_atom_Å": 1.17, "the_cell's_moment_μB": 2, "moment_on_the_guest_μB": 0.51, "highest_filled_orbital": {"eV": 2.97, "percent_on_the_guest": 36}, "lowest_empty_orbital": {"eV": 5.41, "percent_on_the_guest": 24}}, "-2": {"nearest_atoms_Å": {"N": [1.44], "Al": [2.05, 2.06, 2.09]}, "largest_move_of_a_host_atom_Å": 1.27, "the_cell's_moment_μB": 1, "moment_on_the_guest_μB": 0.27, "highest_filled_orbital": {"eV": 3.24, "percent_on_the_guest": 26}, "lowest_empty_orbital": {"eV": 5.58, "percent_on_the_guest": 27}}, "-3": {"nearest_atoms_Å": {"N": [1.58], "Al": [2.05, 2.09, 2.12]}, "largest_move_of_a_host_atom_Å": 1.62, "the_cell's_moment_μB": 0, "highest_filled_orbital": {"eV": 3.23, "percent_on_the_guest": 32}, "lowest_empty_orbital": {"eV": 6.85, "percent_on_the_guest": 4}}}}}, "structure": {"host": {"relaxed_in": "r²SCAN", "relaxed_by": "our DFT code", "cell": {"a": 10.037, "b": 6.322, "c": 7.426, "beta": 132.42}, "sites": [["Sc", "2a", 0, 0, 0], ["Al", "2a", 0.0914, 0, 0.6677], ["Al", "2a", 0.5068, 0, 0.0055], ["Al", "2a", 0.5827, 0, 0.6645], ["Al", "4b", 0.2545, 0.253, 0.5017], ["Al", "4b", 0.3413, 0.2476, 0.1728], ["N", "2a", 0.2063, 0, 1.0004], ["N", "2a", 0.2828, 0, 0.6684], ["N", "2a", 0.7005, 0, 0.0034], ["N", "2a", 0.7621, 0, 0.6476], ["N", "4b", 0.0329, 0.2643, 0.1804], ["N", "4b", 0.4455, 0.2523, 0.5034]], "starting_structure": "an ordered model of a disordered alloy, made by putting other elements into a structure from the Materials Project or the Crystallography Open Database and relaxing it with the learned potential PET-OMat"}, "defect_in_r²SCAN": {"supercell_vectors_Å": [[-5.012, 6.322, 5.48], [5.012, 6.322, -5.48], [-5.026, 6.322, -5.484]], "the_16_nearest_atoms_from_the_guest_by_charge_Å": {"+3": [["N", 0.1, 0.0, 1.46], ["N", 0.13, 1.26, -0.72], ["N", 0.13, -1.26, -0.72], ["Al", 0.91, -1.74, 1.02], ["Al", 0.91, 1.74, 1.02], ["Al", 0.94, 0.0, -2.02], ["Al", -1.88, 1.57, -0.89], ["Al", -1.89, -1.57, -0.89], ["Al", -1.93, 0.0, 1.81], ["N", -2.24, 0.0, -1.84], ["N", -2.34, 1.6, 0.93], ["N", -2.34, -1.6, 0.93], ["N", 2.74, -1.59, 0.94], ["N", 2.74, 1.59, 0.94], ["N", 2.8, 0.0, -1.84], ["Sc", 0.69, 0.0, 3.58]], "+2": [["N", 0.35, 1.29, -0.74], ["N", 0.32, 0.0, 1.49], ["N", 0.35, -1.29, -0.74], ["Al", 1.11, -1.7, 1.0], ["Al", 1.11, 1.7, 1.0], ["Al", 1.14, 0.0, -1.98], ["Al", -1.64, 1.53, -0.87], ["Al", -1.64, -1.53, -0.87], ["Al", -1.67, 0.0, 1.76], ["N", -2.07, 0.0, -1.88], ["N", -2.16, 1.63, 0.94], ["N", -2.16, -1.63, 0.94], ["N", 2.94, -1.59, 0.94], ["N", 2.94, 1.59, 0.94], ["N", 3.0, 0.0, -1.84], ["Sc", 0.88, 3.09, -1.79]], "+1": [["N", 0.51, 1.3, -0.75], ["N", 0.51, -1.31, -0.75], ["N", 0.48, 0.0, 1.52], ["Al", -1.49, 1.43, -0.82], ["Al", -1.49, -1.44, -0.82], ["Al", -1.51, 0.0, 1.67], ["Al", 1.23, 1.68, 0.99], ["Al", 1.23, -1.68, 0.98], ["Al", 1.26, 0.0, -1.95], ["N", -2.0, 0.0, -1.94], ["N", -2.08, 1.67, 0.97], ["N", -2.08, -1.67, 0.97], ["N", 3.07, 1.59, 0.95], ["N", 3.07, -1.6, 0.95], ["N", 3.14, 0.0, -1.84], ["Sc", 0.99, 3.08, -1.79]], "-1": [["N", -0.98, 1.0, -0.03], ["Al", 0.43, -1.67, 1.07], ["Al", 0.4, 0.08, -2.04], ["Al", 0.38, 1.86, 1.02], ["Sc", 2.55, 0.07, 0.01], ["Al", -2.63, 0.2, 0.08], ["N", 2.3, -1.67, 1.08], ["N", 2.26, 0.09, -2.05], ["N", 2.27, 1.83, 1.05], ["N", -0.13, -3.13, 0.04], ["N", -0.28, -1.53, -2.78], ["N", -0.29, -1.52, 2.82], ["N", -0.26, 1.7, -2.78], ["N", -0.31, 1.7, 2.79], ["N", -2.9, -1.37, 1.03], ["N", 0.0, 3.41, 0.0]], "-2": [["N", -1.05, -0.99, 0.09], ["Al", 0.38, 0.03, -2.0], ["Al", 0.42, 1.67, 1.1], ["Al", 0.38, -1.74, 1.08], ["Sc", 2.43, -0.01, 0.04], ["Al", -2.66, -0.15, 0.12], ["N", 2.27, -0.01, -2.05], ["N", 2.29, 1.75, 1.12], ["N", 2.3, -1.79, 1.11], ["N", -0.14, 3.17, 0.09], ["N", -0.28, -1.61, -2.74], ["N", -0.29, 1.63, -2.78], ["N", -0.31, 1.59, 2.86], ["N", -0.32, -1.63, 2.87], ["N", 0.04, -3.33, 0.05], ["N", -2.9, 0.02, -1.79]], "-3": [["N", 0.87, 0.0, 1.31], ["Al", 0.54, 0.0, -1.96], ["Al", -2.07, 0.0, 0.01], ["Al", 0.6, 1.77, 0.99], ["Al", 0.61, -1.77, 1.0], ["Sc", 2.56, 0.0, 0.03], ["N", 2.43, 0.0, -2.1], ["N", -2.64, 0.0, -1.87], ["N", 0.07, 3.27, -0.03], ["N", 0.07, -3.27, -0.03], ["Al", 0.56, 0.0, 3.23], ["N", -0.1, 1.59, -2.87], ["N", -0.1, -1.6, -2.87], ["N", -0.21, 1.76, 2.78], ["N", -0.21, -1.76, 2.78], ["N", 2.53, 1.88, 0.97]]}}}, "notes": {"on all the methods": ["Charges from +3 to −3 were calculated, in a supercell of 64 atoms whose images lie 9.8 Å apart. There, at one mean-value k-point, away from Γ, VASP relaxed 218 defect structures with PBEsol, and then, with r²SCAN, the best at each charge that the defect held. A relaxation stops, often at its first step in the second functional, once it is predicted to gain under 4 meV more in the first or 8 meV in the second (16 after its first step), and that gain is counted. One that runs out of steps may have up to 50 meV left. The size correction (after Kumagai and Oba) uses a static permittivity of 8.4 to 10.1 by axis. Of the structures in PBEsol, 84 began from random places, at charges of +3, +2, +1, 0, −1, −2 and −3, and one of these came to no usable end. Where PBEsol left other forms near the best there, the lowest few were relaxed in r²SCAN too. Last, eight in PBEsol began from the best structure of a nearby charge. That stage, with its finds carried to nearby charges, lowered the first supercell's own state by 0.32 eV at 0. Since the first supercell's size can decide between close structures, six more of them, at charges of −1, −2 and −3, were relaxed in r²SCAN in a larger one too. So were two that came of relaxing a winner's structure at a nearby charge in the first supercell, at charges of −1 and −2. For the charge −3 such a structure lies 0.21 eV (4% of HSE06's gap) below the earlier choice there, and 0.16 eV above it in the first supercell. It takes that one's place in both cells. A structure that was replaced didn't go on to the hybrids, in which it could be the lower.", "Only its likeliest places and some random ones were calculated, so a lower one may have been missed.", "A guest that takes a host atom's site, and leaves that atom between the others, can count as this defect too, but the search often misses such forms. The values aren't compared with those of the two as separate defects, which may cost less.", "At a charge of −3 it has in effect taken one N's site in the first supercell, so the atom without a site is the host's.", "Only the nearest neighbours are listed, so longer bonds may be left out.", "Every value leaves out spin–orbit coupling, which in r²SCAN hardly changes the host's gap.", "The host was relaxed with its symmetry kept. On a coarser k-mesh that both codes took, VASP's gap with the supercell's PAW files differs from our DFT code's in HSE06 by −0.011 eV (−0.2%), and in DD-RSH-CAM by −0.051 eV (−0.8%). The conduction-band bottom is set by our DFT code's gap, so depths below it from VASP's cells would change by as much against VASP's own.", "DD-RSH-CAM's share of exact exchange comes from the electronic permittivity in r²SCAN, and wasn't made self-consistent. Fitted to the screening in the random-phase approximation on r²SCAN's bands, its inverse range is 1.42 Å⁻¹.", "The search can still miss a lower structure. In 91 settled defects of a random sample, twelve further random starting structures at each charge that they held lowered the least energy at some Fermi level by over 0.1 eV in 11, in r²SCAN's first supercell. The median of those falls was 0.4 eV (17% of the gap), and the largest 1.9 eV. Counting unstable charges too, 27 of 424 states fell by over 0.1 eV. This record's values include no such further random structures.", "At a charge of 0, the stage with random starts replaced the search's earlier state, for a gain of under 0.5 eV. That earlier state didn't go on to any larger supercell or hybrid, where it could be the lower. ", "To scale any error here, 0.1 eV is 1.9% of this crystal's gap in HSE06. The tests and other runs of ours that the methods' notes cite mostly used earlier builds of the programs."], "on r²SCAN": ["Aligned by the mean electrostatic potential, HSE06's valence-band top lies 0.62 eV below r²SCAN's, and its conduction-band bottom 0.05 eV above r²SCAN's, whose gap is 4.67 eV with the supercell's settings. Unless it is said below, a deep level stays put while those edges move, so its depth changes by that edge's shift.", "With r²SCAN, VASP also relaxed the states that are stable or nearly so in a larger supercell, of 128 atoms whose images lie 11.9 Å apart, and corrected them likewise. That changed their energies by +0.04 eV at +3, +0.04 eV at +2, +0.07 eV at +1, +0.11 eV at 0, +0.28 eV at −1, +0.50 eV at −2 and +0.39 eV at −3. The results include those changes, while the structures and the relaxation that follows a capture are the first cell's. Any other charge takes the change of the nearest one that was repeated, or of that one's earlier structure where the larger cell chose another. Counting from the valence-band top, and with the structures that the larger cell chose, the first cell alone gave (+3/+2) at 2.44 eV; (+2/+1) at 3.07 eV; (+1/−1) at 4.31 eV; (−1/−2) at 4.41 eV; (−2/−3) at 5.23 eV. A still larger cell might move (+1/−1), (−1/−2) and (−2/−3) by up to as much again, either way.", "The level (+1/−1) takes more than one electron at once, but there the charge 0 lies 0.05 eV higher, so near that a negative U isn't shown.", "At a charge of +3, it has 3 N at 1.46 Å. At a charge of +2, with one unpaired electron and 54% of the atoms' spin on one B, it has 3 N at 1.53 Å. At a charge of +1, it has 3 N at 1.59 Å. At a charge of −1, with two unpaired electrons and 58% of the atoms' spin on one B and one N, it has 1 N at 1.40 Å, and one N atom has moved 1.2 Å away from it. At a charge of −2, with one unpaired electron and 69% of the atoms' spin on one B, one N and one Sc, it has 1 N at 1.45 Å, and one N atom has moved 1.3 Å away from it.", "These energies put the crystal 84 meV per atom above its competing phases of other formulas, so it is taken as level with them, which narrows the chemical potentials' range or fixes them. From its element at 0 K, whatever else that would form, it costs 0.37 eV less.", "At a charge of +3 the defect can capture an electron from the conduction-band bottom, which frees 2.90 eV. The atoms then move, by 1.1 amu^½ Å in mass-weighted distance, and give 0.85 eV to phonons, so the emission peaks at 2.05 eV. Of that relaxation, 0.23 eV is the correction for the cell's size, mostly for the ions' polarisation beyond it. The motion and its forces are only those within the cell. By the forces that set off that motion, the phonons' mean energy is 72 meV, and so the Huang–Rhys factor is 12. That makes the band 0.58 eV wide at half its height in the cold, and 0.62 eV at 300 K. The two states' parabolas cross 1.2 eV up, which is the classical barrier to capture without light. Any error in HSE06's gap passes into these energies. Stiff modes rule the phonons' mean energy, so the Huang–Rhys factor is a lower bound. In our tests of an earlier version of this method in GaN, emission peaks were 0.15 to 0.9 eV too low, or 4 to 26% of its gap.", "That near the conduction-band bottom, and at so high a charge, (−2/−3) may not lie in the gap at all, given the error of the correction for the cell's size.", "N₂ is taken as no richer than at 1000 K and 1 bar, and all else is at 0 K. With the Fermi level less than 1.58 eV above the valence-band top its energy is below zero, so it would form until it had pushed the Fermi level back. No growth is in equilibrium with so unstable a crystal. ", "The size correction reaches 2.5 eV in the first supercell, so the energy at a charge of +3 and −3 is less sure. Its structure at a charge of −3 isn't described here, and may differ by bonds that are broken or made. HSE06 often makes so wide a gap too narrow, by a few tenths of an eV or, in the widest, by over 2 eV, so levels may lie further from one edge or both than is given, and one just inside the true gap may be missed. The edges' error also passes into the formation energies of charged states, and of those with a shallow or localised carrier.", "The chemical potentials rest on energies at 0 K in r²SCAN, by our DFT code, of the elements, the host and any competing phases, each relaxed within its symmetry and searched for lower magnetic states in small cells. Those phases were picked from lists of known and predicted crystals by earlier calculations and learned potentials' estimates, so one may have been missed. Unmeasured cells that seem to be only the host with a little of the guest weren't counted."], "on HSE06": ["Our DFT code then relaxed the perfect cell and eight of the defect's structures in HSE06, on the same lattice. The perfect cell's atoms moved by up to 0.01 Å, which gained 0.01 eV, and the defect's structures were given the same moves beforehand. The valence-band top and the gap of 5.35 eV are HSE06's by our DFT code for the crystal's own cell, whose atoms were relaxed likewise, but on a k-mesh and with its symmetry kept. That hardly changed the gap.", "At each structure's end our DFT code searched for a lower electronic state, with the net spin free. The atoms were held in that search, so it can miss a state that is lower only once they have moved. For the states that count it found none more than 0.03 eV lower.", "With r²SCAN, VASP also relaxed the states that are stable or nearly so in a larger supercell, of 128 atoms whose images lie 11.9 Å apart, and corrected them likewise. That changed their energies by +0.04 eV at +3, +0.04 eV at +2, +0.07 eV at +1, +0.11 eV at 0, +0.28 eV at −1, +0.50 eV at −2 and +0.39 eV at −3. HSE06 wasn't run in that cell, and its energies at those charges are given the same changes. A still larger cell might move a level by up to as much again, either way. Any other charge takes the change of the nearest one that was repeated, or of that one's earlier structure where the larger cell chose another.", "As the Fermi level rises through the gap, the defect's charge goes from +3 to +2, then +1, then −1, then −2, then −3. (+3/+2) lies 2.48 eV above the valence-band top and 2.86 eV below the conduction-band bottom. (+2/+1) lies 2.97 eV above the valence-band top and 2.38 eV below the conduction-band bottom. (+1/−1) lies 4.43 eV above the valence-band top and 0.91 eV below the conduction-band bottom. It takes more than one electron at once (negative U), and there the charge 0 lies 0.10 eV higher. (−1/−2) lies 4.51 eV above the valence-band top and 0.84 eV below the conduction-band bottom. (−2/−3) lies 4.98 eV above the valence-band top and 0.36 eV below the conduction-band bottom.", "Counting from the valence-band top, the study from r²SCAN's energies, in the same gap, has (+3/+2) at 2.45 eV; (+2/+1) at 3.09 eV; (+1/−1) at 4.41 eV; (−1/−2) at 4.64 eV; (−2/−3) at 5.12 eV.", "At a charge of +3, it has 3 N at 1.46 Å. At a charge of +2, with one unpaired electron and 30% of the atoms' spin on one B, it has 3 N at 1.53 Å. At a charge of +1, it has 3 N at 1.59 Å. At a charge of −1, with two unpaired electrons and 46% of the atoms' spin on one B and one N, it has 1 N at 1.40 Å, and one N atom has moved 1.2 Å away from it. At a charge of −2, with one unpaired electron and 46% of the atoms' spin on one B and one N, it has 1 N at 1.45 Å, and one N atom has moved 1.3 Å away from it.", "The defect's own relaxation in HSE06 gained 0.01 eV at +3, 0.00 eV at +2, 0.00 eV at +1, 0.01 eV at 0, 0.01 eV at −1, 0.01 eV at −2 and 0.01 eV at −3.", "At a charge of +3 the defect can capture an electron from the conduction-band bottom, which frees 2.86 eV. The atoms then move, by 1.1 amu^½ Å in mass-weighted distance, and give 0.82 eV to phonons, so the emission peaks at 2.04 eV. Of that relaxation, 0.24 eV is the correction for the cell's size, mostly for the ions' polarisation beyond it. The motion and its forces are only those within the cell. By the forces that set off that motion, the phonons' mean energy is 72 meV, and so the Huang–Rhys factor is 11. That makes the band 0.57 eV wide at half its height in the cold, and 0.61 eV at 300 K. The two states' parabolas cross 1.3 eV up, which is the classical barrier to capture without light. Any error in HSE06's gap passes into these energies. Stiff modes rule the phonons' mean energy, so the Huang–Rhys factor is a lower bound. This hybrid's light, as it's calculated here, wasn't checked against measurement.", "HSE06 often makes so wide a gap too narrow, by a few tenths of an eV or, in the widest, by over 2 eV, so levels may lie further from one edge or both than is given, and one just inside the true gap may be missed.", "The search can miss holes that are trapped on separate anions, and the hybrid was given a further start for them only where its notes say so, on one choice of atoms. So a state with several holes may lie lower than any here, by some tenths of an eV or more, which would move or add levels on the valence band's side."], "on DD-RSH-CAM": ["Our DFT code then relaxed the perfect cell and eight of the defect's structures in DD-RSH-CAM, on the same lattice. The perfect cell's atoms moved by up to 0.01 Å, which gained 0.01 eV, and the defect's structures were given the same moves beforehand. The valence-band top and the gap of 6.00 eV are DD-RSH-CAM's by our DFT code for the crystal's own cell, whose atoms were relaxed likewise, but on a k-mesh and with its symmetry kept. That hardly changed the gap. DD-RSH-CAM's share of exact exchange falls from 100% at short range to 22% at long range, which is the inverse of the crystal's electronic permittivity, and is half way between at 0.3 Å.", "At each structure's end our DFT code searched for a lower electronic state, with the net spin free. The atoms were held in that search, so it can miss a state that is lower only once they have moved. For the states that count it found none more than 0.03 eV lower.", "With r²SCAN, VASP also relaxed the states that are stable or nearly so in a larger supercell, of 128 atoms whose images lie 11.9 Å apart, and corrected them likewise. That changed their energies by +0.04 eV at +3, +0.04 eV at +2, +0.07 eV at +1, +0.11 eV at 0, +0.28 eV at −1, +0.50 eV at −2 and +0.39 eV at −3. DD-RSH-CAM wasn't run in that cell, and its energies at those charges are given the same changes. A still larger cell might move a level by up to as much again, either way. Any other charge takes the change of the nearest one that was repeated, or of that one's earlier structure where the larger cell chose another.", "As the Fermi level rises through the gap, the defect's charge goes from +3 to +2, then +1, then 0, then −1, then −2, then −3. (+3/+2) lies 3.05 eV above the valence-band top and 2.95 eV below the conduction-band bottom. (+2/+1) lies 3.56 eV above the valence-band top and 2.45 eV below the conduction-band bottom. (+1/0) lies 4.92 eV above the valence-band top and 1.09 eV below the conduction-band bottom. (0/−1) lies 4.92 eV above the valence-band top and 1.09 eV below the conduction-band bottom. (−1/−2) lies 5.12 eV above the valence-band top and 0.89 eV below the conduction-band bottom. (−2/−3) lies 5.54 eV above the valence-band top and 0.47 eV below the conduction-band bottom.", "Counting from the valence-band top, the study from r²SCAN's energies, in HSE06's gap of 5.3 eV, has (+3/+2) at 2.45 eV; (+2/+1) at 3.09 eV; (+1/−1) at 4.41 eV; (−1/−2) at 4.64 eV; (−2/−3) at 5.12 eV. That puts (+3/+2) 2.90 eV, (+2/+1) 2.25 eV, (+1/−1) 0.93 eV, (−1/−2) 0.70 eV and (−2/−3) 0.23 eV below HSE06's conduction-band bottom.", "At a charge of +3, it has 3 N at 1.46 Å. At a charge of +2, with one unpaired electron and 31% of the atoms' spin on one B, it has 3 N at 1.53 Å. At a charge of +1, it has 3 N at 1.59 Å. At a charge of 0, with one unpaired electron and 32% of the atoms' spin on one B, it has 1 N at 1.35 Å, and one N atom has moved 0.7 Å away from it. At a charge of −1, with two unpaired electrons and 47% of the atoms' spin on one B and one N, it has 1 N at 1.40 Å, and one N atom has moved 1.2 Å away from it.", "The defect's own relaxation in DD-RSH-CAM gained 0.02 eV at +3, 0.01 eV at +2, 0.01 eV at +1, 0.01 eV at 0, 0.01 eV at −1, 0.02 eV at −2 and 0.01 eV at −3.", "At a charge of +2 the defect can capture a hole from the valence-band top, which frees 3.05 eV. The atoms then move, by 1.1 amu^½ Å in mass-weighted distance, and give 1.19 eV to phonons, so the emission peaks at 1.86 eV. Of that relaxation, 0.23 eV is the correction for the cell's size, mostly for the ions' polarisation beyond it. The motion and its forces are only those within the cell. By the forces that set off that motion, the phonons' mean energy is 93 meV, and so the Huang–Rhys factor is 13. That makes the band 0.79 eV wide at half its height in the cold, and 0.81 eV at 300 K. The two states' parabolas cross 0.72 eV up, which is the classical barrier to capture without light. Any error in DD-RSH-CAM's gap passes into these energies. Stiff modes rule the phonons' mean energy, so the Huang–Rhys factor is a lower bound. This hybrid's light, as it's calculated here, wasn't checked against measurement.", "The charges 0 and −1 are stable by 0.10 eV at most, which is within this method's error, so they may not all be stable.", "The search can miss holes that are trapped on separate anions, and the hybrid was given a further start for them only where its notes say so, on one choice of atoms. So a state with several holes may lie lower than any here, by some tenths of an eV or more, which would move or add levels on the valence band's side."]}, "run_times": ["HSE06 single point, with a search for lower states, in our DFT code, 2 runs (64 to 65 atoms): 184 to 248 s each on 8 vCPUs (Intel Xeon).", "HSE06 relaxation, with a search for lower states, in our DFT code, 9 runs (64 to 65 atoms): 182 to 1,072 s each on 8 vCPUs (AMD EPYC, Intel Xeon).", "HSE06 band edges of the host in our DFT code (16 atoms): 15 s on 16 vCPUs (AMD EPYC).", "HSE06 relaxation of the host's own cell in our DFT code (16 atoms): 73 s on 8 vCPUs (Intel Xeon).", "HSE06 band edges of the host in our DFT code (16 atoms): 43 s on 8 vCPUs (AMD EPYC).", "DD-RSH-CAM single point, with a search for lower states, in our DFT code, 2 runs (64 to 65 atoms): 209 to 221 s each on 8 vCPUs (AMD EPYC, Intel Xeon).", "DD-RSH-CAM relaxation, with a search for lower states, in our DFT code, 9 runs (64 to 65 atoms): 231 to 1,306 s each on 8 vCPUs (AMD EPYC, Intel Xeon).", "DD-RSH-CAM band edges of the host in our DFT code (16 atoms): 23 s on 16 vCPUs (AMD EPYC).", "DD-RSH-CAM relaxation of the host's own cell in our DFT code (16 atoms): 127 s on 8 vCPUs (Intel Xeon).", "DD-RSH-CAM band edges of the host in our DFT code (16 atoms): 192 s on 8 vCPUs (Intel Xeon).", "HSE06 single point of a reference in our DFT code (12 atoms): 19 s on 8 vCPUs (AMD EPYC).", "r²SCAN single point, with a search for lower states, in our DFT code, 7 runs (64 to 65 atoms): 34 to 93 s each on 8 vCPUs (AMD EPYC, Intel Xeon).", "r²SCAN single point of a reference in our DFT code (12 atoms): 3 s on 8 vCPUs (AMD EPYC).", "G₀W₀ of the host in our DFT code (16 atoms): 19 s on 16 vCPUs (AMD EPYC).", "G₀W₀ of a doped supercell in our DFT code, 3 runs (65 atoms): 28 to 83 s each on 16 vCPUs (Intel Xeon)."]}